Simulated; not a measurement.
{"formula": "Ba3CaIrO6", "space_group": "R-3c", "property": "electric field gradients and quadrupole couplings", "method": {"name": "r²SCAN", "program": "dft", "known_error": "These runs use the DFT code's usual PAW data, as the ground state did."}, "notes": ["The gradients are for atoms at rest. Vzz is the tensor's principal value of largest size. A coupling is the size of eQVzz/h, for the isotope's tabulated quadrupole moment Q (Stone, IAEA, INDC(NDS)-0833, 2021).", "Spin–orbit coupling is left out, which can move the gradients at and beside Ir. In our tests it moved some heavy elements' by next to nothing, and Bi's in Bi₂Se₃ by over half.", "The gradient at Ir depends on how its open d shell is filled, which spin–orbit coupling, left out here, can change. In our tests on four salts of Fe with nearly degenerate d orbitals, the splittings were mostly 1.6 to 3 times too large.", "The remaining notes are on the crystal's structure and ground state.", "The magnetic orders were compared without spin–orbit coupling, which is strong on Ir, and can change which is lowest.", "r²SCAN can choose the wrong magnetic order, or give one to a crystal that really has none."], "caution": "Some of these results are doubtful; see the notes after them.", "values": {"sites": {"Ba": {"Vzz_1e21_V_per_m2": -12.0, "asymmetry": 0.94, "isotope": "137Ba", "quadrupole_coupling_size_MHz": 68.4, "highest_NQR_line_MHz": 38.9}, "Ca": {"Vzz_1e21_V_per_m2": -5.99, "asymmetry": 0.06, "isotope": "43Ca", "quadrupole_coupling_size_MHz": 5.91, "highest_NQR_line_MHz": 1.27}, "Ir": {"Vzz_1e21_V_per_m2": -28.2, "asymmetry": 0.12, "Vzz_axis": "at 77° to its shortest bond (to O)", "isotope": "191Ir", "quadrupole_coupling_size_MHz": 556, "highest_NQR_line_MHz": 279}, "O": {"Vzz_1e21_V_per_m2": 9.54, "asymmetry": 0.06, "isotope": "17O", "quadrupole_coupling_size_MHz": 5.91, "highest_NQR_line_MHz": 1.77}}}, "structure": {"cell": {"a": 10.253, "c": 11.741}, "sites": [["Ba", "18e", 0.3623, 0, 0.25], ["Ca", "6a", 0, 0, 0.25], ["Ir", "6b", 0, 0, 0], ["O", "36f", 0.0183, 0.168, 0.3939]], "relaxed_in": "r²SCAN", "starting_structure": "a guess, made by putting other elements into another crystal's structure, and relaxing or resizing it with learned potentials"}, "ground_state": {"method": "r²SCAN", "program": "dft", "energy_above_hull_meV_per_atom": 0, "magnetic_order": "ferromagnetic", "kind_of_order_is_decided_in_this_method": false}, "notes_on_the_results": {"notes": ["Among the atoms of Ir, Vzz lies along 2 different directions.", "By Löwdin's projections in the DFT code, Ir's d orbitals hold 7.06 electrons, and dxy + dx²−y² − (dxz + dyz)/2 − dz² is −0.48, with z along the axis of Vzz. These counts move charge from anions to cations, so they compare only between sites with like neighbours, and to about 0.03 electron. A positive imbalance makes Vzz more positive, but uneven p orbitals, which aren't counted, often outweigh it.", "The gradient at Ir is less sure than the known error says.", "The gradients are those of the magnetic state, whose order, uneven filling of the orbitals or slight distortion can give a site a gradient or an asymmetry that the structure's symmetry forbids. Where it makes a site's atoms differ, the largest is given. Vzz runs from −12.0 to +11.5 at Ba and from +8.10 to +9.54 at O. An NQR line leaves out the hyperfine field of that order, which would split it.", "Where the asymmetry is near 1, Vzz's sign and axis say little.", "The remaining notes are on the crystal's structure and ground state.", "The magnetic order is undecided, since the lowest states are too close to rank with confidence.", "A distortion to a lower symmetry strains the crystal by up to 0.7% and shifts atoms by up to 0.04 Å, which is averaged out in the structure that is given.", "Without a U, the gap in r²SCAN of a compound with moments on an open d shell can be several times too narrow.", "We don't give the band gap with spin–orbit coupling, which is in doubt."]}, "run_times": {"this_property": ["r²SCAN single point with electric field gradients (22 atoms, 120 k-points, spin-polarised): 2.0 min on 4 vCPUs (Intel Xeon).", "r²SCAN single point (22 atoms, 120 k-points, spin-polarised): 48 s on 16 vCPUs (AMD EPYC).", "Together these used 21 vCPU-minutes."]}}